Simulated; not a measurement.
{"formula": "MnInO3", "space_group": "P6_3cm", "property": "surface energy and band edges", "of": {"face": "(1 1 -2 0)", "termination": "Mn3O5, with O at 0.17 Å beneath it as cut"}, "method": {"name": "r²SCAN+U (U = 1.7 eV on Mn) on a slab, with HSE06 for the band edges that are marked so", "program": "dft", "known_error": "Magnets with a gap are untested, and on ten faces of other crystals ionisation energies were on average 0.8 eV too low in r²SCAN and 0.4 eV off in HSE06, and up to 1.7 and 1.1 too low. No slab in those tests had a U."}, "notes": ["The slab was started in the crystal's magnetic order, and no other was tried at the face.", "The band edges are the crystal's own, and leave out the face's states in the gap.", "The moments are sizes, for each element's outermost atoms, however deep those lie. Each is within a sphere whose radius is about 0.4 of its atom's shortest bond, so a change in that bond at the face changes the value by that alone.", "The cut breaks 10.2 In–O (2.20 to 2.25 Å) and 5.1 Mn–O (1.98 to 2.00 Å) bonds per nm², for the two new faces together.", "In the slab's middle, the orbitals that have a U started from the crystal's own filling. Near its faces they went on from a thinner slab's, which had started from that too. The free atoms were slightly shaken. The outer ions' other fillings weren't searched, and one may lie lower.", "The slab is bare and stoichiometric. A learned potential (PET-OMat) chose its cut and starting positions, from which r²SCAN+U relaxed it, with its middle held. A reconstruction may have been missed.", "The remaining notes are on the crystal's structure and ground state.", "In our tests on oxides, the gap in r²SCAN with a U missed measured ones by 0.5 eV on average, and was about as often too wide as too narrow.", "r²SCAN+U can choose the wrong magnetic order, or give one to a crystal that really has none."], "caution": "Some of these results are doubtful; see the notes after them.", "values": {"surface_energy_J_per_m2": 0.98, "ionisation_energy_eV": 5.53, "electron_affinity_eV": 4.35, "ionisation_energy_hse06_eV": 6.23, "electron_affinity_hse06_eV": 3.77, "gap_at_face_eV": 0.96, "filled_surface_states_above_valence_top_eV": 0.22, "tensile_surface_stress_averaged_over_directions_N_per_m": 1.1, "outer_atoms_move_out_from_slab_middle_A": {"O": -0.08, "Mn": -0.25}, "moment_within_spheres_of_topmost_atoms_μB": {"Mn": 3.19}, "their_moment_within_spheres_in_the_crystal_μB": {"Mn": 3.25}}, "structure": {"cell": {"a": 5.912, "c": 11.477}, "sites": [["Mn", "6c", 0.3347, 0, 0], ["In", "2a", 0, 0, 0.228], ["In", "4b", "1/3", "2/3", 0.2634], ["O", "2a", 0, 0, 0.026], ["O", "4b", "1/3", "2/3", 0.4831], ["O", "6c", 0.3097, 0, 0.8348], ["O", "6c", 0.3591, 0, 0.1646]], "relaxed_in": "r²SCAN+U (U = 1.7 eV on Mn)", "starting_structure": "a calculated one from the Materials Project", "slab": {"atoms": 180, "thickness_A": 17.7, "surface_cell": {"a": 10.24, "b": 11.48, "gamma": 90.0}}}, "ground_state": {"method": "r²SCAN+U", "program": "dft", "energy_above_hull_meV_per_atom": 0, "magnetic_order": "ferrimagnetic"}, "notes_on_the_results": {"notes": ["In HSE06 the crystal and the slab may have their open shells in different states, so its band edges are less sure.", "The surface stress isn't converged with thickness: a thinner slab gives 0.8 N/m.", "The remaining notes are on the crystal's structure and ground state.", "The crystal's relaxation began in space group P-3c1 with 30 atoms in the primitive cell, and didn't keep that symmetry."]}, "run_times": {"this_property": ["The learned potential PET-OMat, first guess at the structure, which DFT may not use (30 atoms): 7 s on 4 vCPUs (AMD EPYC).", "The learned potential PET-OMat, screening and relaxations of candidate slabs, 5 runs: from 13 s (at most 96 atoms) to 5.8 min (at most 200 atoms, 8 faces) on 16 vCPUs (AMD EPYC), summing to 15 min.", "r²SCAN+U relaxation in a fixed cell, 9 runs (spin-polarised): from 56 s (30 atoms, 36 k-points, 5 steps) to 12 min (180 atoms, 4 k-points, cell with vacuum, 6 steps) on 16 vCPUs (Intel Xeon), summing to 38 min.", "r²SCAN+U relaxation in a fixed cell (270 atoms, 4 k-points, spin-polarised, cell with vacuum, 6 steps): 13 min on 32 vCPUs (Intel Xeon).", "r²SCAN+U single point, 14 runs (spin-polarised): from 23 s (30 atoms, 40 k-points) to 26 min (270 atoms, 4 k-points, cell with vacuum) on 16 vCPUs, summing to 88 min.", "r²SCAN+U single point with band energies, 3 runs (spin-polarised): from 24 s (30 atoms, 24 k-points, bands at 1 k-point) to 19 min (180 atoms, 9 k-points, bands at 14 k-points, cell with vacuum) on 16 vCPUs (Intel Xeon), summing to 29 min.", "r²SCAN+U single point with band energies (270 atoms, 6 k-points, bands at 14 k-points, spin-polarised, cell with vacuum): 38 min on 32 vCPUs (Intel Xeon).", "HSE06 single point with band energies (30 atoms, 24 k-points, bands at 1 k-point, spin-polarised): 3.4 min on 16 vCPUs (Intel Xeon).", "HSE06 single point (120 atoms, 4 k-points, spin-polarised, cell with vacuum): 3.5 h on 32 vCPUs (Intel Xeon).", "HSE06 single point, unfinished (60 atoms, 6 k-points, spin-polarised, cell with vacuum): 20 h on 16 vCPUs (Intel Xeon).", "Together these used 504 vCPU-hours.", "These runs were for 3 cuts of its faces together."]}}